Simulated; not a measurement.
{"material": "CuZn(110) on NiSi(210) (MnP structure)", "family": "metal films on silicides and a germanide", "design": {"metal": "CuZn(110)", "substrate": "NiSi(210)"}, "interface": "CuZn(110) on NiSi(210) (MnP structure)", "metal_structure": "caesium chloride", "model": "A clean film on a clean face, at 0 K. It is strained to a common cell with at least six of its atoms to a layer, and never to a smaller one or a multiple of that, even where the two lattices match, so it usually meets the face at many different sites. The work of adhesion is the work to part them, or twice the metal's surface energy if that is less. The contact angle follows from it by the Young–Dupré equation.", "method": "r²SCAN+rVV10 with PAW at 450 eV, in the DFT code. The learned potential PET-MAD searched for the face's reconstruction and the film's placing, and DFT relaxed the lowest that it found, with the ceramic's lower half held and the film's outer layers rigid. There is no dipole correction. Each material's crystal and surface energy, and an insulator's band edges, were calculated once beforehand, and aren't among this design's timed runs.", "check_against_measurements": {"summary": "No measurement of wetting was found for these crystals, so the values are unchecked. On insulating oxides and halides, the same method's changes were 0.73 J/m² off, against 0.84 for predicting none.", "properties": {}}, "warnings": ["The film is perfectly ordered, and none of its elements is let gather at a face. Its contact angle is only formal."], "work_of_adhesion_J_per_m2": 2.81, "work_to_part_J_per_m2": 2.81, "work_to_part_before_sides_relax_J_per_m2": 3.53, "work_to_part_by_PET_MAD_J_per_m2": 2.36, "given_back_as_sides_relax_J_per_m2": {"film": 0.59, "ceramic": 0.13}, "contact_angle_degrees": 42, "metal_surface_energy_J_per_m2": 1.61, "ceramic_surface_energy_mean_of_both_faces_J_per_m2": 2.23, "first_layer_above_highest_ceramic_atom_angstrom": 1.59, "first_layer_to_nearest_ceramic_atom": {"Cu–Si": {"least_angstrom": 2.27, "mean_angstrom": 2.36, "film_atoms": 4, "film_atoms_near_the_least": 4, "near_means_within_angstrom": 0.35}, "Cu–Ni": {"least_angstrom": 2.54, "mean_angstrom": 2.6, "film_atoms": 4, "film_atoms_near_the_least": 4, "near_means_within_angstrom": 0.35}, "Zn–Si": {"least_angstrom": 2.52, "mean_angstrom": 2.77, "film_atoms": 4, "film_atoms_near_the_least": 2, "near_means_within_angstrom": 0.35}, "Zn–Ni": {"least_angstrom": 2.45, "mean_angstrom": 2.5, "film_atoms": 4, "film_atoms_near_the_least": 4, "near_means_within_angstrom": 0.35}}, "in_the_top_angstrom_of_a_cell_of_the_bare_face": "2 Si and 2 Ni", "area_angstrom2": 46.6, "film_principal_strains": [0.0222, -0.0454], "angle_as_laid_between_film_shortest_in_plane_bond_and_face_shortest_repeat_degrees": 56.6, "k_mesh": [5, 3, 1], "crystals": ["NiSi is indexed in Pnma, with a = 5.106 Å, b = 3.337 Å, c = 5.549 Å, as DFT relaxed it. It started from the Crystallography Open Database's entry 2300558, which PET-MAD relaxed first.", "CuZn is indexed in Pm-3m, with a = 2.906 Å, as DFT relaxed it. It started from the Crystallography Open Database's entry 9008814, which PET-MAD relaxed first."], "structure_relaxed_by_PET_MAD": {"cell_angstrom": [[0.0, 5.549, 0.0], [-8.403, 0.0, 0.0], [0.0, 0.0, 28.571]], "elements": ["Si", "Si", "Ni", "Ni", "Ni", "Ni", "Si", "Si", "Si", "Si", "Ni", "Ni", "Ni", "Ni", "Si", "Si", "Si", "Si", "Ni", "Ni", "Ni", "Ni", "Si", "Si", "Si", "Si", "Ni", "Ni", "Ni", "Ni", "Si", "Si", "Si", "Si", "Ni", "Ni", "Ni", "Ni", "Si", "Si", "Zn", "Zn", "Zn", "Zn", "Cu", "Cu", "Cu", "Cu", "Zn", "Zn", "Zn", "Zn", "Cu", "Cu", "Cu", "Cu", "Zn", "Zn", "Zn", "Zn", "Cu", "Cu", "Cu", "Cu", "Zn", "Zn", "Zn", "Zn", "Cu", "Cu", "Cu", "Cu"], "positions_angstrom": [[-2.655, 2.029, 5.5], [-6.857, 0.744, 5.5], [-4.656, 1.026, 5.808], [-0.455, 1.747, 5.809], [-5.926, 4.63, 6.818], [-1.725, 3.692, 6.818], [-7.805, 3.372, 6.86], [-3.604, 4.95, 6.86], [-5.48, 2.402, 7.312], [-1.278, 0.37, 7.312], [-7.364, 1.062, 7.772], [-3.162, 1.711, 7.771], [-0.192, 4.503, 8.78], [-4.393, 3.82, 8.78], [-2.095, 3.237, 9.03], [-6.296, 5.085, 9.03], [-8.058, 2.309, 9.457], [-3.857, 0.465, 9.457], [-1.559, 1.045, 9.715], [-5.76, 1.729, 9.715], [-2.83, 4.495, 10.831], [-7.033, 3.829, 10.83], [-4.705, 3.198, 11.037], [-0.504, 5.126, 11.039], [-2.264, 2.298, 11.515], [-6.465, 0.476, 11.513], [-4.161, 1.026, 11.752], [0.039, 1.748, 11.751], [-5.394, 4.48, 12.768], [-1.192, 3.844, 12.769], [-7.334, 3.238, 13.175], [-3.132, 5.086, 13.176], [-4.974, 2.244, 13.522], [-0.772, 0.537, 13.527], [-6.875, 1.043, 13.787], [-2.678, 1.733, 13.792], [-8.152, 4.58, 14.823], [-3.95, 3.746, 14.822], [-1.66, 3.362, 14.965], [-5.86, 4.963, 14.965], [-3.332, 5.536, 16.535], [-7.356, 5.752, 16.854], [-3.158, 8.129, 16.855], [-7.53, 8.343, 16.539], [-5.324, 7.201, 15.861], [-1.124, 6.677, 15.866], [-5.3, 4.008, 16.969], [-1.098, 4.321, 16.968], [-5.144, 5.592, 18.853], [-0.835, 5.613, 18.954], [-5.037, 8.27, 18.957], [-0.943, 8.291, 18.854], [-2.98, 6.841, 18.906], [-7.183, 7.042, 18.907], [-2.985, 4.21, 18.806], [-7.185, 4.124, 18.81], [-3.235, 5.555, 21.016], [-7.436, 5.555, 21.016], [-3.235, 8.329, 21.016], [-7.436, 8.329, 21.016], [-5.336, 6.942, 21.016], [-1.134, 6.942, 21.016], [-5.336, 4.168, 21.016], [-1.134, 4.168, 21.016], [-5.336, 5.555, 23.071], [-1.134, 5.555, 23.071], [-5.336, 8.329, 23.071], [-1.134, 8.329, 23.071], [-3.235, 6.942, 23.071], [-7.436, 6.942, 23.071], [-3.235, 4.168, 23.071], [-7.436, 4.168, 23.071]]}, "structure_relaxed_by_DFT": {"cell_angstrom": [[0.0, 5.549, 0.0], [-8.403, 0.0, 0.0], [0.0, 0.0, 28.571]], "elements": ["Si", "Si", "Ni", "Ni", "Ni", "Ni", "Si", "Si", "Si", "Si", "Ni", "Ni", "Ni", "Ni", "Si", "Si", "Si", "Si", "Ni", "Ni", "Ni", "Ni", "Si", "Si", "Si", "Si", "Ni", "Ni", "Ni", "Ni", "Si", "Si", "Si", "Si", "Ni", "Ni", "Ni", "Ni", "Si", "Si", "Zn", "Zn", "Zn", "Zn", "Cu", "Cu", "Cu", "Cu", "Zn", "Zn", "Zn", "Zn", "Cu", "Cu", "Cu", "Cu", "Zn", "Zn", "Zn", "Zn", "Cu", "Cu", "Cu", "Cu", "Zn", "Zn", "Zn", "Zn", "Cu", "Cu", "Cu", "Cu"], "positions_angstrom": [[-2.655, 2.029, 5.5], [-6.857, 0.744, 5.5], [-4.656, 1.026, 5.808], [-0.455, 1.747, 5.809], [-5.926, 4.63, 6.818], [-1.725, 3.692, 6.818], [-7.805, 3.372, 6.86], [-3.604, 4.95, 6.86], [-5.48, 2.402, 7.312], [-1.278, 0.37, 7.312], [-7.364, 1.062, 7.772], [-3.162, 1.711, 7.771], [-0.192, 4.503, 8.78], [-4.393, 3.82, 8.78], [-2.095, 3.237, 9.03], [-6.296, 5.085, 9.03], [-8.058, 2.309, 9.457], [-3.857, 0.465, 9.457], [-1.559, 1.045, 9.715], [-5.76, 1.729, 9.715], [-2.828, 4.5, 10.834], [-7.029, 3.823, 10.834], [-4.7, 3.19, 11.024], [-0.498, 5.132, 11.024], [-2.264, 2.295, 11.51], [-6.466, 0.479, 11.51], [-4.161, 1.02, 11.745], [0.041, 1.754, 11.745], [-5.388, 4.477, 12.746], [-1.187, 3.846, 12.747], [-7.325, 3.235, 13.169], [-3.124, 5.088, 13.169], [-4.971, 2.252, 13.516], [-0.77, 0.521, 13.516], [-6.875, 1.049, 13.775], [-2.673, 1.725, 13.775], [-8.141, 4.572, 14.799], [-3.94, 3.751, 14.799], [-1.647, 3.349, 14.934], [-5.849, 4.974, 14.934], [-3.328, 5.539, 16.513], [-7.349, 5.734, 16.806], [-3.148, 8.142, 16.808], [-7.53, 8.337, 16.514], [-5.329, 7.198, 15.86], [-1.127, 6.676, 15.86], [-5.314, 4.008, 16.92], [-1.113, 4.319, 16.92], [-5.155, 5.582, 18.797], [-0.826, 5.619, 18.878], [-5.028, 8.259, 18.879], [-0.954, 8.297, 18.798], [-2.979, 6.813, 18.816], [-7.18, 7.065, 18.815], [-2.987, 4.205, 18.774], [-7.188, 4.125, 18.774], [-3.246, 5.553, 20.928], [-7.448, 5.553, 20.928], [-3.246, 8.328, 20.928], [-7.448, 8.328, 20.928], [-5.347, 6.94, 20.928], [-1.145, 6.94, 20.928], [-5.347, 4.166, 20.928], [-1.145, 4.166, 20.928], [-5.347, 5.553, 22.983], [-1.145, 5.553, 22.983], [-5.347, 8.328, 22.983], [-1.145, 8.328, 22.983], [-3.246, 6.94, 22.984], [-7.448, 6.94, 22.984], [-3.246, 4.166, 22.984], [-7.448, 4.166, 22.984]]}, "run_times": ["search of a film's placings with PET-MAD (72 atoms): 75 s on 16 vCPUs (AMD EPYC).", "r²SCAN+rVV10 relaxation of a slab, 5 runs (32 to 72 atoms): 28 to 337 s each on 16 vCPUs (AMD EPYC, Intel Xeon)."]}